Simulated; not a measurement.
{"formula": "CoRhSe4", "space_group": "P2_1/c", "property": "orbital make-up of the electronic states", "method": {"name": "r²SCAN, with Löwdin's projections of the states", "program": "our DFT code", "known_error": "In our tests on 61 crystals, our DFT code and VASP agreed within 0.05 eV on a centre and 1 point on a share nine times in ten, but another choice of orbitals often changes a share by 10 to 60% of itself, and typically moves a centre by 0.1 eV, or by 0.3 for an early metal's d and 0.7 for a metal's p."}, "notes": ["Our DFT code projects the states on free atoms' orbitals, made orthogonal by Löwdin's method, and our own script averages over energy, so counts and shares are approximate.", "A shell's centre is the mean energy of the middle 80% of its filled states, over all its element's atoms, and its marks are the means around their 10% and 90% points. Its count includes its share of the bonds, so a formally empty shell has one too.", "Energies are from the Fermi level, and states are counted down to −12 eV, or −17 for Se 4p. A shell may have gaps between its marks, so its centre is a mean and needn't be a level. Weight in a distant band can pull a mark far out, and the centre too.", "Densities of states are of both spins, and are converged to about 5%, except beside narrow peaks and in dips. Those at the Fermi level are averaged over about 0.1 eV, so beside a steep edge they take in its tail.", "The rest of the states lies in shells that aren't named, such as most elements' outer s, or in no orbital, as between the atoms. Most metals' empty p shells aren't projected on, so their neighbours' counts and shares take in part of that weight.", "These states are calculated without spin–orbit coupling, which would split Se 4p.", "The remaining notes are on the crystal's structure and ground state.", "Without a U, r²SCAN can turn an insulating sulfide or selenide with moments into a metal, as r²SCAN did GaV₄S₈ in our tests, though most such metals had no gap in HSE06 either.", "r²SCAN can give a metal moments that are too large, or that the real one lacks, and can choose the wrong order."], "values": {"filled_shells": {"Co 3d": {"electrons_per_atom": 7.8, "centre_eV": -2.12, "lower_mark_eV": -4.5, "upper_mark_eV": -1.0}, "Rh 4d": {"electrons_per_atom": 8.0, "centre_eV": -3.56, "lower_mark_eV": -6.1, "upper_mark_eV": -2.1}, "Se 4p": {"electrons_per_atom": 4.3, "centre_eV": -4.82, "lower_mark_eV": -7.4, "upper_mark_eV": -2.0}}, "states_at_the_fermi_level_per_eV_per_atom": 0.24, "mean_states_per_eV_per_atom_in_ranges_from_the_fermi_level": {"−1.5 to 0 eV": 0.53, "−0.3 to 0 eV": 0.13, "0 to 0.3 eV": 0.48, "0 to 1.5 eV": 0.64}, "shares_at_the_fermi_level_percent": {"Se 4p": 50, "Rh 4d": 27, "Co 3d": 14, "the rest": 10}, "states_at_the_fermi_level_per_eV_per_atom_of_its_element": {"Co 3d": 0.2, "Rh 4d": 0.39, "Se 4p": 0.18}}, "structure": {"cell": {"a": 6.006, "b": 5.979, "c": 5.978, "beta": 89.88}, "sites": [["Co", "2a", 0, 0, 0], ["Rh", "2d", 0.5, 0, 0.5], ["Se", "4e", 0.1146, 0.1181, 0.6199], ["Se", "4e", 0.3778, 0.6185, 0.6182]], "relaxed_in": "r²SCAN", "starting_structure": "a calculated one from the Alexandria database"}, "ground_state": {"method": "r²SCAN", "program": "our DFT code", "energy_above_hull_meV_per_atom": 7, "magnetic_order": "ferromagnetic"}, "notes_on_the_results": {"notes": ["Within 1.5 eV of the Fermi level the density of states, per eV and atom and averaged over about 0.1 eV, is highest (1.08) at −1.05 eV. It stays above half of that from −1.53 to −0.88 eV, which reaches beyond those 1.5 eV. Within 1.5 eV of the Fermi level it is lowest (0.11) at −0.25 eV."]}, "run_times": {"this_property": ["Our DFT code, r²SCAN single point with density of states (12 atoms, 6×6×6 k-mesh, 11×11×11 k-mesh for the density of states, spin-polarised): 3.1 min on 16 vCPUs (Intel Xeon)."]}}